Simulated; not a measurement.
{"formula": "La3BCCl3", "space_group": "P-1", "property": "electric field gradients and quadrupole couplings", "method": {"name": "r²SCAN", "program": "dft", "known_error": "In our tests on 74 crystals, none a known magnet or with a U, 83 quadrupole couplings lay typically 10% from the measured ones, but small ones can be far off, and in four salts with nearly degenerate d orbitals Fe's Mössbauer splittings were mostly 1.6 to 3 times too large."}, "notes": ["The gradients are for atoms at rest. Vzz is the tensor's principal value of largest size. A coupling is the size of eQVzz/h, for the isotope's tabulated quadrupole moment Q (Stone, IAEA, INDC(NDS)-0833, 2021). A site's number counts its element's sites in the structure's order.", "The gradients are those of the magnetic state, whose order, uneven filling of the orbitals or slight distortion can give a site a gradient or an asymmetry that the structure's symmetry forbids. Where it makes a site's atoms differ, the largest is given. An NQR line leaves out the hyperfine field of that order, which would split it.", "The remaining notes are on the crystal's structure and ground state.", "Without a U, r²SCAN can turn an insulating oxide or halide with moments into a metal."], "caution": "Some of these results are doubtful; see the notes after them.", "structure": {"cell": {"a": 3.891, "b": 8.243, "c": 11.339, "alpha": 100.61, "beta": 91.63, "gamma": 90.67}, "sites": [["La", "2i", 0.2131, 0.298, 0.1133], ["La", "2i", 0.2208, 0.898, 0.1862], ["La", "2i", 0.2561, 0.7863, 0.6005], ["B", "2i", 0.3363, 0.9534, 0.9543], ["C", "2i", 0.2861, 0.8889, 0.8174], ["Cl", "2i", 0.244, 0.4691, 0.3663], ["Cl", "2i", 0.261, 0.1473, 0.5973], ["Cl", "2i", 0.2675, 0.4047, 0.8746]], "relaxed_in": "r²SCAN", "starting_structure": "a measured one from the Crystallography Open Database"}, "values": {"sites": {"La1": {"Vzz_1e21_V_per_m2": 2.75, "asymmetry": 0.76, "isotope": "139La", "quadrupole_coupling_size_MHz": 13.7, "highest_NQR_line_MHz": 2.75}, "La2": {"Vzz_1e21_V_per_m2": -6.78, "asymmetry": 0.66, "isotope": "139La", "quadrupole_coupling_size_MHz": 33.8, "highest_NQR_line_MHz": 6.91}, "La3": {"Vzz_1e21_V_per_m2": -10.4, "asymmetry": 0.47, "isotope": "139La", "quadrupole_coupling_size_MHz": 51.7, "highest_NQR_line_MHz": 10.8}, "B": {"Vzz_1e21_V_per_m2": -1.66, "asymmetry": 0.57, "isotope": "11B", "quadrupole_coupling_size_MHz": 1.63, "highest_NQR_line_MHz": 0.857}, "C": {"Vzz_1e21_V_per_m2": -1.37, "asymmetry": 0.36}, "Cl1": {"Vzz_1e21_V_per_m2": 2.26, "asymmetry": 0.13, "Vzz_axis": "at 64° to its shortest bond (to La)", "isotope": "35Cl", "quadrupole_coupling_size_MHz": 4.47, "highest_NQR_line_MHz": 2.24}, "Cl2": {"Vzz_1e21_V_per_m2": -3.63, "asymmetry": 0.82, "Vzz_axis": "at 37° to its shortest bond (to La)", "isotope": "35Cl", "quadrupole_coupling_size_MHz": 7.18, "highest_NQR_line_MHz": 3.97}, "Cl3": {"Vzz_1e21_V_per_m2": -3.89, "asymmetry": 0.66, "Vzz_axis": "at 36° to its shortest bond (to La)", "isotope": "35Cl", "quadrupole_coupling_size_MHz": 7.69, "highest_NQR_line_MHz": 4.11}}}, "ground_state": {"method": "r²SCAN", "program": "dft", "energy_above_hull_meV_per_atom": 0, "magnetic_order": "antiferromagnetic"}, "notes_on_the_results": {"notes": ["By Löwdin's projections, Cl1's p orbital along the axis of Vzz holds 1.78 electrons, and the two across it 1.82 each on average; Cl2's p orbital along the axis of Vzz holds 1.85 electrons, and the two across it 1.79 each on average; Cl3's p orbital along the axis of Vzz holds 1.85 electrons, and the two across it 1.79 each on average. These counts move charge from anions to cations, so they compare only between sites with like neighbours, and to about 0.03 electron. In our tests an imbalance of under 0.2 electron followed the gradient poorly.", "At La1, La2, La3, B and C, a coarser mesh of k-points may change the gradient by up to a quarter, or by 0.04 × 10²¹ V/m² where it is small.", "Where the asymmetry is near 1, Vzz's sign and axis say little.", "The remaining notes are on the crystal's structure and ground state.", "The crystal's relaxation began in space group P2_1/m with 16 atoms in the primitive cell, and didn't keep that symmetry.", "Each spin is spread over several atoms or lies between them. The spin density's absolute value adds up to 0.64 μB per formula unit, and the moments within atomic spheres, without their signs, to 0.06. The state that counts as parallel spins has a net moment of 0.81 μB per formula unit. DFT often gives a metal weak moments that the real one lacks, so this one's may not be real.", "Against the structure on which the magnetic orders were first compared, the lowest one's relaxation strains the crystal by up to 3.4% and shifts atoms by up to 0.34 Å."]}, "run_times": {"this_property": ["r²SCAN single point with electric field gradients, 2 runs (32 atoms, spin-polarised): 4.3 min (84 k-points) and 8.7 min (160 k-points) on 16 vCPUs (Intel Xeon).", "r²SCAN single point (32 atoms, 147 k-points, spin-polarised): 5.2 min on 16 vCPUs (Intel Xeon).", "Together these used 4.9 vCPU-hours."]}}